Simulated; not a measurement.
{"formula": "Ca2MgSi2O7", "space_group": "P-42_1m", "property": "the elastic constants, and the bulk, shear and Young's moduli, in a hybrid", "method": {"name": "small strains in a hybrid, starting from the crystal as relaxed in B3LYP", "program": "dft", "run_in": "B3LYP", "as_run": ["The DFT code strained the relaxed crystal in B3LYP. Its stresses are corrected for a coarse k-mesh by runs of r²SCAN."], "in_general": "The crystal is strained slightly along each independent direction, in the hybrid that relaxed it and its own magnetic order. Each cell's atoms are relaxed on a coarse k-mesh, and r²SCAN's change of stress on a fine one corrects for that, except in a magnetic or correlated insulator, or where a strain nearly closes r²SCAN's gap. The moduli are Hill's means at 0 K. The DFT code relaxes the crystal and each strained cell's atoms, and gives the stresses. Our own scripts combine them and fit the constants."}, "notes": ["The DFT code strained the relaxed crystal in B3LYP. Its stresses are corrected for a coarse k-mesh by runs of r²SCAN."], "values": {"bulk_modulus_in_GPa": 90, "shear_modulus_in_GPa": 34, "Young's_modulus_in_GPa": 90}, "structure": {"cell": {"a": 7.878, "c": 5.043}, "sites": [["Ca", "4e", 0.1705, 0.6705, 0.4976], ["Mg", "2a", 0, 0, 0], ["Si", "4e", 0.3596, 0.8596, 0.0678], ["O", "2c", 0, 0.5, 0.8171], ["O", "4e", 0.3574, 0.8574, 0.7505], ["O", "8f", 0.0823, 0.1855, 0.7854]], "relaxed_in": "B3LYP", "starting_structure": "a calculated one from the Materials Project"}, "notes_on_the_results": {"notes": ["Elastic constants in GPa (atoms relaxed under strains of about 1%, x along a and y in the plane of a and b): C₁₁ = 144, C₁₂ = 92.3, C₁₃ = 46.7, C₃₃ = 154, C₄₄ = 20.0, C₆₆ = 64.4.", "A polycrystal, by Hill's mean: bulk modulus 90.0 GPa, shear modulus 33.6 GPa, Young's modulus 89.7 GPa, Poisson's ratio 0.33.", "Held at B3LYP's lattice and not its own, and with its atoms relaxed, r²SCAN gives a bulk modulus of 85.2 GPa and a shear modulus of 34.6 GPa."]}, "run_times": {"this_calculation": ["r²SCAN relaxation in a fixed cell for the elastic constants, 5 runs (24 atoms, 54 k-points): from 24 s (7 steps) to 54 s (8 steps) on 16 vCPUs (AMD EPYC), summing to 3.2 min.", "B3LYP relaxation in a fixed cell for the elastic constants, 4 runs (24 atoms, 8 k-points): from 75 s (5 steps) to 4.1 min (7 steps) on 16 vCPUs (AMD EPYC), summing to 9.8 min.", "r²SCAN single point for the elastic constants, 8 runs (24 atoms): from 4 s (8 k-points) to 37 s (54 k-points) on 4 vCPUs, summing to 2.0 min.", "Together these used 3.6 vCPU-hours."]}}